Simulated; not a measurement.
{"formula": "FeSi", "space_group": "P2_13", "property": "each d shell's own U and V, and the gap and moments with them", "method": {"name": "linear response for U and V in r²SCAN, starting from the crystal as relaxed in r²SCAN", "program": "dft", "settings": {"element": "Fe"}, "run_in": "r²SCAN+U", "as_run": ["The DFT code calculated U by linear response in r²SCAN, from small finite shifts of the levels, in the ground state's magnetic order and with no atom moved, and repeated that until U was self-consistent."], "by_quantity": ["band gap, spin moment of Fe: r²SCAN with its own U and V; with U alone"], "in_general": "U, the repulsion within a d shell, and V, that with the ligands' p shells, come from their occupations' response to shifted levels, self-consistently in r²SCAN, on the ground state's structure and magnetic order. A U belongs to its functional and orbitals, here the 2+ ions'. Gaps missed measured ones by 0.4 eV on average in chlorides, bromides and chalcogenides, and 1 in oxides. MnF₂'s is over 3 eV too narrow. The DFT code calculates the states, their responses and each U and V. Our own scripts take means, gaps and orbitals' shares from its outputs, and the middle of any V that it gives only as a range.", "caveats": ["A U is meant for localised electrons, and where the d bands are wide, as in most alloys, it may make a gap or a moment worse. Our tests against measured gaps had only oxides, chalcogenides and halides.", "U and V are calculated, but the orbitals on which they act were chosen here partly for giving gaps nearer to some measured ones, perhaps including this crystal's."]}, "notes": ["A U is meant for localised electrons, and where the d bands are wide, as in most alloys, it may make a gap or a moment worse. Our tests against measured gaps had only oxides, chalcogenides and halides."], "values": {"mean_U_by_linear_response_in_r²SCAN_in_eV": 6.74, "mean_V_to_the_ligands_by_linear_response_in_r²SCAN_in_eV": null, "band_gap_by_r²SCAN+U+V_in_eV": "0 (with U alone)", "band_gap_by_r²SCAN+U_with_its_own_U_and_no_V_in_eV": 0, "largest_moment_of_an_atom_by_r²SCAN+U+V_in_μB": "2.47 (with U alone)"}, "structure": {"cell": {"a": 4.445}, "sites": [["Fe", "4a", 0.1109, 0.1109, 0.1109], ["Si", "4a", 0.4052, 0.4052, 0.4052]], "relaxed_in": "r²SCAN", "starting_structure": "a calculated one from the Materials Project"}, "notes_on_the_results": {"notes": ["The DFT code calculated U by linear response in r²SCAN, from small finite shifts of the levels, in the ground state's magnetic order and with no atom moved, and repeated that until U was self-consistent.", "U: Fe 6.58 to 6.91 eV. The term between neighbours, V, is calculated here only for bonds to C, N, P, As, Sb, O, S, Se, Te, F, Cl, Br or I, and these atoms have none.", "Raising the d levels of one Fe atom drives electrons out of its shell at 0.300 per eV with the potential held, and at 0.0993 once the other electrons have responded, on average over the Fe atoms. U is roughly the difference of those two rates' reciprocals.", "Occupations of the natural d orbitals, out of 1: Fe, 6.74 electrons, majority 0.94 × 5 and minority 0.84, 0.79, 0.18, 0.16, 0.09.", "Band gap: U and plain r²SCAN both give none.", "Moments within atomic spheres, with U and without it, in turn: Fe 2.43 and 1.18 to 1.50 μB.", "Within 0.3 eV of the Fermi level the states are 44% Fe d and 56% other orbitals. Here d is counted on the 2+ ions' orbitals, and the other orbitals are all the rest, such as s bands and the other cations' empty shells.", "No lower state of the orbitals was searched for."]}, "run_times": {"this_calculation": ["r²SCAN+U self-consistent Hubbard parameters by finite-difference linear response in the cell and a supercell, with ground states and bands (128 atoms, 18 k-points, spin-polarised): 5.4 h on 60 vCPUs (AMD EPYC)."]}}